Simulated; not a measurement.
{"formula": "ScNb2Ge2", "space_group": "P4/mbm", "property": "orbital make-up of the electronic states", "method": {"name": "r²SCAN, with Löwdin's projections of the states", "program": "our DFT code", "known_error": "In our tests on 61 crystals, our DFT code and VASP agreed within 0.05 eV on a centre and 1 point on a share nine times in ten, but another choice of orbitals often changes a share by 10 to 60% of itself, and typically moves a centre by 0.1 eV, or by 0.3 for an early metal's d and 0.7 for a metal's p."}, "notes": ["Our DFT code projects the states on free atoms' orbitals, made orthogonal by Löwdin's method, and our own script averages over energy, so counts and shares are approximate.", "A shell's centre is the mean energy of the middle 80% of its filled states, over all its element's atoms, and its marks are the means around their 10% and 90% points. Its count includes its share of the bonds, so a formally empty shell has one too.", "Energies are from the Fermi level, and states are counted down to −17 eV. A shell may have gaps between its marks, so its centre is a mean and needn't be a level. Weight in a distant band can pull a mark far out, and the centre too.", "Densities of states are of both spins, and are converged to about 5%, except beside narrow peaks and in dips. Those at the Fermi level are averaged over about 0.1 eV, so beside a steep edge they take in its tail.", "The rest of the states lies in shells that aren't named, such as most elements' outer s, or in no orbital, as between the atoms. Most metals' empty p shells aren't projected on, so their neighbours' counts and shares take in part of that weight.", "The d shell of Sc is wide enough to take in part of the neighbours' states, so its weight in the filled states and at the Fermi level can be too high."], "values": {"filled_shells": {"Sc 3d": {"electrons_per_atom": 1.9, "centre_eV": -1.59, "lower_mark_eV": -5.3, "upper_mark_eV": -0.3}, "Nb 4d": {"electrons_per_atom": 4.5, "centre_eV": -2.04, "lower_mark_eV": -5.7, "upper_mark_eV": -0.4}, "Ge 4s": {"electrons_per_atom": 1.2, "centre_eV": -9.35, "lower_mark_eV": -11.0, "upper_mark_eV": -6.5}, "Ge 4p": {"electrons_per_atom": 2.9, "centre_eV": -3.4, "lower_mark_eV": -6.0, "upper_mark_eV": -1.6}}, "states_at_the_fermi_level_per_eV_per_atom": 0.39, "mean_states_per_eV_per_atom_in_ranges_from_the_fermi_level": {"−1.5 to 0 eV": 0.78, "−0.3 to 0 eV": 0.67, "0 to 0.3 eV": 0.36, "0 to 1.5 eV": 0.45}, "shares_at_the_fermi_level_percent": {"Nb 4d": 71, "Sc 3d": 18, "Ge 4p": 6, "Ge 4s": 1, "the rest": 5}, "states_at_the_fermi_level_per_eV_per_atom_of_its_element": {"Sc 3d": 0.35, "Nb 4d": 0.69, "Ge 4s": 0.007, "Ge 4p": 0.058}}, "structure": {"cell": {"a": 7.015, "c": 3.523}, "sites": [["Sc", "2a", 0, 0, 0], ["Nb", "4h", 0.165, 0.665, 0.5], ["Ge", "4g", 0.3684, 0.8684, 0]], "relaxed_in": "r²SCAN", "starting_structure": "a calculated one from the Alexandria database"}, "ground_state": {"method": "r²SCAN", "program": "our DFT code", "energy_above_hull_meV_per_atom": 102, "magnetic_order": "none"}, "notes_on_the_results": {"notes": ["Within 1.5 eV of the Fermi level the density of states, per eV and atom and averaged over about 0.1 eV, is highest (1.23) at −1.30 eV. It stays above half of that from −1.68 to −1.07 eV, which reaches beyond those 1.5 eV. Within 1.5 eV of the Fermi level it is lowest (0.20) at +0.65 eV."]}, "run_times": {"this_property": ["Our DFT code, r²SCAN single point with density of states (10 atoms, 250 k-points, 1,900-point k-mesh for the density of states): 22 s on 16 vCPUs (Intel Xeon)."]}}